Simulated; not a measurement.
{"series": "on α-cristobalite SiO₂(101) with 4.9 single silanols per nm²: first SiI₄ binds at O–H and loses I as HI; and in this step HY replaces the grafted group's I with Y, releasing HI", "what_changes": "the molecule HY", "about": "These values are gathered from the members' own records, and the series may have further members that aren't given here. A pair of members is compared in the methods that have both. The methods disagree on it if two put it in opposite orders, each by more than any stated margin, and it's otherwise too close to tell if one is within that margin. Signs are counted likewise. A percentage is null where the mean size is within the margin. Agreement between methods doesn't show that they're right.", "quantities": [{"quantity": "the saddle's energy from the gas, in eV", "methods_and_checks": ["Plane-wave PAW DFT on slabs in VASP 6.6.1, with no zero-point terms. A learned potential proposed the structures, r²SCAN+rVV10 converged them, and any other method is a single point on those. This sort of step missed our check against measurements. Against 4 measured apparent activation energies, of silanes with silica's OH and of water with Al–CH₃, with zero-point terms added, r²SCAN+rVV10 was off by 0.27 eV on average (31% of their mean size), and too low in 2. On the same structures the error was 0.26 eV (30%) in HSE06-D3(BJ), 0.28 eV (33%) in rev-vdW-DF2, 0.48 eV (56%) in RPBE. Of 5 differences over 0.3 eV between those cases, r²SCAN+rVV10 had the right sign in 3, and was off by 0.45 eV (55%) on average. One reference was measured in supercritical CO₂, and one is our slope through two measured rates. No barrier of a metal precursor, or on a nitride, was checked. As a rough test of energies, one molecule's ligand exchanges in r²SCAN+rVV10 released this share of a whole cycle's measured heat, which includes the film's condensation: 72% for Al₂O₃. These checks, and any counts of repeated searches, are from calculations in our DFT code, another code. On our DFT code's structures for 81 cases, VASP's barriers and energies differed from that code's by a mean 0.016 eV in r²SCAN+rVV10 (1.4% of their mean size), by 0.009 eV or less in HSE06-D3(BJ) and RPBE (under 1%), and by 0.031 eV in rev-vdW-DF2 (3%). In the 38 quickest of 64 cases that were repeated whole, r²SCAN+rVV10's values differed by a median 0.013 eV (1%). But three of those searches ended with another path or site, and had values up to fourfold, or 1.5 eV, apart. RPBE has no dispersion term, so can put a state that dispersion binds, as it does a large adsorbed molecule, far too high. The methods' agreement is therefore also counted without it. A value “on a cluster” is a hybrid's on the slab, corrected to the named method on a cluster that is cut from it, and so isn't independent of that hybrid's."], "members": [{"member": "H₂O", "r²SCAN+rVV10": 0.05, "CCSD(T) on a cluster": 0.34, "HSE06-D3(BJ)": 0.16, "rev-vdW-DF2": 0.15, "RPBE": 0.69, "ωB97M-V on a cluster": 0.21}, {"member": "NH₃", "r²SCAN+rVV10": -0.08, "CCSD(T) on a cluster": -0.04, "HSE06-D3(BJ)": -0.07, "rev-vdW-DF2": -0.04, "RPBE": 0.4, "ωB97M-V on a cluster": -0.09}], "agreement": {"margin": 0.03, "all methods but CCSD(T) on a cluster and RPBE and ωB97M-V on a cluster": {"on_each_member's_sign": {"agree": 2, "disagree": 0}, "on_each_pair's_order": {"agree": 1, "disagree": 0}}, "all methods": {"on_each_member's_sign": {"agree": 1, "disagree": 1}, "on_each_pair's_order": {"agree": 1, "disagree": 0}}, "HSE06-D3(BJ) against r²SCAN+rVV10": {"on_each_member's_sign": {"agree": 2, "disagree": 0}, "on_each_pair's_order": {"agree": 1, "disagree": 0}, "mean_difference": 0.06, "mean_absolute_difference_as_percent_of_the_mean_size": 92.3, "mean_absolute_difference_in_changes_between_members_as_percent_of_their_mean_size": 76.9}, "rev-vdW-DF2 against r²SCAN+rVV10": {"on_each_member's_sign": {"agree": 2, "disagree": 0}, "on_each_pair's_order": {"agree": 1, "disagree": 0}, "mean_difference": 0.07, "mean_absolute_difference_as_percent_of_the_mean_size": 107.7, "mean_absolute_difference_in_changes_between_members_as_percent_of_their_mean_size": 46.2}, "CCSD(T) on a cluster against r²SCAN+rVV10": {"on_each_member's_sign": {"agree": 2, "disagree": 0}, "on_each_pair's_order": {"agree": 1, "disagree": 0}, "mean_difference": 0.165, "mean_absolute_difference_as_percent_of_the_mean_size": 253.8, "mean_absolute_difference_in_changes_between_members_as_percent_of_their_mean_size": 192.3}, "RPBE against r²SCAN+rVV10": {"on_each_member's_sign": {"agree": 1, "disagree": 1}, "on_each_pair's_order": {"agree": 1, "disagree": 0}, "mean_difference": 0.56, "mean_absolute_difference_as_percent_of_the_mean_size": 861.5, "mean_absolute_difference_in_changes_between_members_as_percent_of_their_mean_size": 123.1}, "ωB97M-V on a cluster against r²SCAN+rVV10": {"on_each_member's_sign": {"agree": 2, "disagree": 0}, "on_each_pair's_order": {"agree": 1, "disagree": 0}, "mean_difference": 0.075, "mean_absolute_difference_as_percent_of_the_mean_size": 130.8, "mean_absolute_difference_in_changes_between_members_as_percent_of_their_mean_size": 130.8}}}, {"quantity": "the adsorption energy, in eV", "methods_and_checks": ["Plane-wave PAW DFT on slabs in VASP 6.6.1, with no zero-point terms. A learned potential proposed the structures, r²SCAN+rVV10 converged them, and any other method is a single point on those. This sort of step missed our check against measurements. Against 4 measured apparent activation energies, of silanes with silica's OH and of water with Al–CH₃, with zero-point terms added, r²SCAN+rVV10 was off by 0.27 eV on average (31% of their mean size), and too low in 2. On the same structures the error was 0.26 eV (30%) in HSE06-D3(BJ), 0.28 eV (33%) in rev-vdW-DF2, 0.48 eV (56%) in RPBE. Of 5 differences over 0.3 eV between those cases, r²SCAN+rVV10 had the right sign in 3, and was off by 0.45 eV (55%) on average. One reference was measured in supercritical CO₂, and one is our slope through two measured rates. No barrier of a metal precursor, or on a nitride, was checked. As a rough test of energies, one molecule's ligand exchanges in r²SCAN+rVV10 released this share of a whole cycle's measured heat, which includes the film's condensation: 72% for Al₂O₃. These checks, and any counts of repeated searches, are from calculations in our DFT code, another code. On our DFT code's structures for 81 cases, VASP's barriers and energies differed from that code's by a mean 0.016 eV in r²SCAN+rVV10 (1.4% of their mean size), by 0.009 eV or less in HSE06-D3(BJ) and RPBE (under 1%), and by 0.031 eV in rev-vdW-DF2 (3%). In the 38 quickest of 64 cases that were repeated whole, r²SCAN+rVV10's values differed by a median 0.013 eV (1%). But three of those searches ended with another path or site, and had values up to fourfold, or 1.5 eV, apart. RPBE has no dispersion term, so can put a state that dispersion binds, as it does a large adsorbed molecule, far too high. The methods' agreement is therefore also counted without it. A value “on a cluster” is a hybrid's on the slab, corrected to the named method on a cluster that is cut from it, and so isn't independent of that hybrid's."], "members": [{"member": "H₂O", "r²SCAN+rVV10": -0.76, "CCSD(T) on a cluster": -0.72, "HSE06-D3(BJ)": -0.75, "rev-vdW-DF2": -0.71, "RPBE": -0.39, "ωB97M-V on a cluster": -0.72}, {"member": "NH₃", "r²SCAN+rVV10": -0.75, "CCSD(T) on a cluster": -0.65, "HSE06-D3(BJ)": -0.74, "rev-vdW-DF2": -0.71, "RPBE": -0.18, "ωB97M-V on a cluster": -0.69}], "agreement": {"margin": 0.03, "all methods but CCSD(T) on a cluster and RPBE and ωB97M-V on a cluster": {"on_each_member's_sign": {"agree": 2, "disagree": 0}, "on_each_pair's_order": {"agree": 0, "disagree": 0, "too_close_to_tell": 1}}, "all methods": {"on_each_member's_sign": {"agree": 2, "disagree": 0}, "on_each_pair's_order": {"agree": 0, "disagree": 0, "too_close_to_tell": 1}}, "HSE06-D3(BJ) against r²SCAN+rVV10": {"on_each_member's_sign": {"agree": 2, "disagree": 0}, "on_each_pair's_order": {"agree": 0, "disagree": 0, "too_close_to_tell": 1}, "mean_difference": 0.01, "mean_absolute_difference_as_percent_of_the_mean_size": 1.3, "mean_absolute_difference_in_changes_between_members_as_percent_of_their_mean_size": null}, "rev-vdW-DF2 against r²SCAN+rVV10": {"on_each_member's_sign": {"agree": 2, "disagree": 0}, "on_each_pair's_order": {"agree": 0, "disagree": 0, "too_close_to_tell": 1}, "mean_difference": 0.045, "mean_absolute_difference_as_percent_of_the_mean_size": 6.0, "mean_absolute_difference_in_changes_between_members_as_percent_of_their_mean_size": null}, "CCSD(T) on a cluster against r²SCAN+rVV10": {"on_each_member's_sign": {"agree": 2, "disagree": 0}, "on_each_pair's_order": {"agree": 0, "disagree": 0, "too_close_to_tell": 1}, "mean_difference": 0.07, "mean_absolute_difference_as_percent_of_the_mean_size": 9.3, "mean_absolute_difference_in_changes_between_members_as_percent_of_their_mean_size": null}, "RPBE against r²SCAN+rVV10": {"on_each_member's_sign": {"agree": 2, "disagree": 0}, "on_each_pair's_order": {"agree": 0, "disagree": 0, "too_close_to_tell": 1}, "mean_difference": 0.47, "mean_absolute_difference_as_percent_of_the_mean_size": 62.3, "mean_absolute_difference_in_changes_between_members_as_percent_of_their_mean_size": null}, "ωB97M-V on a cluster against r²SCAN+rVV10": {"on_each_member's_sign": {"agree": 2, "disagree": 0}, "on_each_pair's_order": {"agree": 0, "disagree": 0, "too_close_to_tell": 1}, "mean_difference": 0.05, "mean_absolute_difference_as_percent_of_the_mean_size": 6.6, "mean_absolute_difference_in_changes_between_members_as_percent_of_their_mean_size": null}}}, {"quantity": "the reaction energy, in eV", "methods_and_checks": ["Plane-wave PAW DFT on slabs in VASP 6.6.1, with no zero-point terms. A learned potential proposed the structures, r²SCAN+rVV10 converged them, and any other method is a single point on those. This sort of step missed our check against measurements. Against 4 measured apparent activation energies, of silanes with silica's OH and of water with Al–CH₃, with zero-point terms added, r²SCAN+rVV10 was off by 0.27 eV on average (31% of their mean size), and too low in 2. On the same structures the error was 0.26 eV (30%) in HSE06-D3(BJ), 0.28 eV (33%) in rev-vdW-DF2, 0.48 eV (56%) in RPBE. Of 5 differences over 0.3 eV between those cases, r²SCAN+rVV10 had the right sign in 3, and was off by 0.45 eV (55%) on average. One reference was measured in supercritical CO₂, and one is our slope through two measured rates. No barrier of a metal precursor, or on a nitride, was checked. As a rough test of energies, one molecule's ligand exchanges in r²SCAN+rVV10 released this share of a whole cycle's measured heat, which includes the film's condensation: 72% for Al₂O₃. These checks, and any counts of repeated searches, are from calculations in our DFT code, another code. On our DFT code's structures for 81 cases, VASP's barriers and energies differed from that code's by a mean 0.016 eV in r²SCAN+rVV10 (1.4% of their mean size), by 0.009 eV or less in HSE06-D3(BJ) and RPBE (under 1%), and by 0.031 eV in rev-vdW-DF2 (3%). In the 38 quickest of 64 cases that were repeated whole, r²SCAN+rVV10's values differed by a median 0.013 eV (1%). But three of those searches ended with another path or site, and had values up to fourfold, or 1.5 eV, apart. RPBE has no dispersion term, so can put a state that dispersion binds, as it does a large adsorbed molecule, far too high. The methods' agreement is therefore also counted without it. A value “on a cluster” is a hybrid's on the slab, corrected to the named method on a cluster that is cut from it, and so isn't independent of that hybrid's."], "members": [{"member": "H₂O", "r²SCAN+rVV10": -0.59, "HSE06-D3(BJ)": -0.38, "rev-vdW-DF2": -0.44, "RPBE": -0.51}, {"member": "NH₃", "r²SCAN+rVV10": -0.19, "HSE06-D3(BJ)": -0.04, "rev-vdW-DF2": -0.11, "RPBE": -0.1}], "agreement": {"margin": 0.03, "all methods but RPBE": {"on_each_member's_sign": {"agree": 2, "disagree": 0}, "on_each_pair's_order": {"agree": 1, "disagree": 0}}, "all methods": {"on_each_member's_sign": {"agree": 2, "disagree": 0}, "on_each_pair's_order": {"agree": 1, "disagree": 0}}, "HSE06-D3(BJ) against r²SCAN+rVV10": {"on_each_member's_sign": {"agree": 2, "disagree": 0}, "on_each_pair's_order": {"agree": 1, "disagree": 0}, "mean_difference": 0.18, "mean_absolute_difference_as_percent_of_the_mean_size": 46.2, "mean_absolute_difference_in_changes_between_members_as_percent_of_their_mean_size": 15.0}, "rev-vdW-DF2 against r²SCAN+rVV10": {"on_each_member's_sign": {"agree": 2, "disagree": 0}, "on_each_pair's_order": {"agree": 1, "disagree": 0}, "mean_difference": 0.115, "mean_absolute_difference_as_percent_of_the_mean_size": 29.5, "mean_absolute_difference_in_changes_between_members_as_percent_of_their_mean_size": 17.5}, "RPBE against r²SCAN+rVV10": {"on_each_member's_sign": {"agree": 2, "disagree": 0}, "on_each_pair's_order": {"agree": 1, "disagree": 0}, "mean_difference": 0.085, "mean_absolute_difference_as_percent_of_the_mean_size": 21.8, "mean_absolute_difference_in_changes_between_members_as_percent_of_their_mean_size": 2.5}}}]}